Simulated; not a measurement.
{"formula": "Pd5In2Sb", "space_group": "I4/mmm", "property": "Bader charges", "method": {"name": "r²SCAN, with Bader's analysis of the density", "program": "our DFT code", "known_error": "In our tests on over 100 crystals, our DFT code's and VASP's mean charges of an element differed by 0.01 e in the median, and by about 0.3 e at most, in perchlorates, where our DFT code's match a calculation with all the electrons."}, "notes": ["Sites are numbered by element in the order of the structure's list, and are given only where an element's atoms differ by 0.05 e or more.", "A Bader charge is not an oxidation state: in a salt it's usually smaller, and in an alloy it also counts how the atoms share the space.", "Our own script averages the atoms' charges, and gives any maximum of the density on a bond between two like atoms of a non-metal or metalloid to those atoms.", "Electrons between the atoms, as in an electride, count as an atom's unless the density has a maximum there.", "The values leave out spin–orbit coupling."], "values": {"mean_charges_e": {"Pd": -0.36, "In": 0.7, "Sb": 0.41}, "charges_of_unlike_sites_e": {"Pd1": -0.19, "Pd2": -0.41}, "mean_basin_volumes_Å3": {"Pd": 17.1, "In": 15.8, "Sb": 18.9}}, "structure": {"cell": {"a": 4.655, "c": 12.55}, "sites": [["Pd", "2a", 0, 0, 0], ["Pd", "8g", 0, 0.5, 0.124], ["In", "4e", 0, 0, 0.2392], ["Sb", "2b", 0, 0, 0.5]], "relaxed_in": "r²SCAN", "starting_structure": "a calculated one from the Alexandria database"}, "ground_state": {"method": "r²SCAN", "program": "our DFT code", "energy_above_hull_meV_per_atom": 83, "magnetic_order": "none"}, "run_times": {"this_property": ["Our DFT code, r²SCAN single point with Bader charges (8 atoms, 800 k-points): 13 s on 4 vCPUs (AMD EPYC)."]}}